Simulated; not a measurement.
{"formula": "NH4Co(HCO2)Cl2", "space_group": "C2/c", "property": "magnetic ground state among collinear orders", "method": {"name": "r²SCAN+U+rVV10 (U = 2.3 eV on Co)", "program": "dft", "known_error": "On oxides and halides with a U in our tests, it told rightly whether a magnet has a net moment or is an antiferromagnet in 158 of 184, missed measured ordered moments by 0.3 μB on average, and gave an order to 10 of 11 that really have none. Its competing phases and elements may have used one too. Put on one zero, their energies agreed within 0.13 meV per atom in nine of ten, but about one magnetic run in fifty ended in another state."}, "notes": ["The moments are spins alone, and a site's is that within a sphere whose radius is about 0.4 of its atom's shortest bond.", "In our tests on oxides, the gap in r²SCAN with a U missed measured ones by 0.5 eV on average, and was about as often too wide as too narrow."], "caution": "Some of these results are doubtful; see the notes after them.", "structure": {"cell": {"a": 7.564, "b": 11.293, "c": 6.82, "beta": 108.15}, "sites": [["N", "4e", 0, 0.3223, 0.25], ["H", "4e", 0, 0.6767, 0.25], ["H", "8f", 0.0191, 0.2698, 0.3797], ["H", "8f", 0.1127, 0.3763, 0.2677], ["Co", "4a", 0, 0, 0], ["C", "4e", 0, 0.7739, 0.25], ["O", "8f", 0.0137, 0.1762, 0.5901], ["Cl", "8f", 0.2347, 0.0443, 0.3315]], "relaxed_in": "r²SCAN+U+rVV10 (U = 2.3 eV on Co)", "starting_structure": "a calculated one from the Materials Project"}, "values": {"magnetic_order": "antiferromagnetic", "kind_of_order_is_decided_in_this_method": true, "net_moment_μB_per_formula_unit": 0.0, "site_moments_μB": {"Co": [2.59, -2.59]}, "list_of_orders": [{"order": "the ground state's order (spins opposed in all of the Co–Co pairs at 3.41 Å and none at 6.80 Å)", "energy_meV_per_magnetic_atom": -3.6}, {"order": "spins opposed in all of the Co–Co pairs at 3.41 Å and all at 6.80 Å", "energy_meV_per_magnetic_atom": -3.6}, {"order": "spins opposed in half of the Co–Co pairs at 3.41 Å and all at 6.80 Å", "energy_meV_per_magnetic_atom": -2.4}, {"order": "spins opposed in half of the Co–Co pairs at 3.41 Å and none at 6.80 Å", "energy_meV_per_magnetic_atom": -2.2}, {"order": "parallel spins", "energy_meV_per_magnetic_atom": 0}]}, "ground_state": {"method": "r²SCAN+U+rVV10", "program": "dft", "energy_above_hull_meV_per_atom": 51}, "notes_on_the_results": {"notes": ["By their coarse meshes of k-points, the list's energies can be several meV off.", "Spins are opposed in all of the Co–Co pairs at 3.41 Å. The spins form alternating (001) layers, 3.2 Å apart.", "This is the lowest state found from 12 collinear starts. The list's distances and energies, per Co, are from rougher runs with fewer k-points, on the structure relaxed from parallel spins. With the two compared states relaxed and with the full k-points, this state lies 3.7 meV per Co below parallel spins. The list leaves out further states, from −0.5 up.", "The electrons with a U may settle in several states, and this is the lowest that a search found in this cell."]}}